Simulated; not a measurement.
{"formula": "Co(SO4)2", "space_group": "P1", "property": "electric field gradients and quadrupole couplings", "method": {"name": "r²SCAN+U (U = 2.3 eV on Co)", "program": "dft", "known_error": "In our tests on 74 crystals, none a known magnet or with a U, 83 quadrupole couplings lay typically 10% from the measured ones, but small ones can be far off, and in four salts with nearly degenerate d orbitals Fe's Mössbauer splittings were mostly 1.6 to 3 times too large."}, "notes": ["The gradients are for atoms at rest. Vzz is the tensor's principal value of largest size. A coupling is the size of eQVzz/h, for the isotope's tabulated quadrupole moment Q (Stone, IAEA, INDC(NDS)-0833, 2021). A site's number counts its element's sites in the structure's order.", "The gradients are those of the magnetic state, whose order, uneven filling of the orbitals or slight distortion can give a site a gradient or an asymmetry that the structure's symmetry forbids. Where it makes a site's atoms differ, the largest is given. An NQR line leaves out the hyperfine field of that order, which would split it.", "The remaining notes are on the crystal's structure and ground state.", "In our tests on oxides, the gap in r²SCAN with a U missed measured ones by 0.5 eV on average, and was about as often too wide as too narrow.", "r²SCAN+U can choose the wrong magnetic order, or give one to a crystal that really has none.", "With a U, an order of the d orbitals can distort a crystal far more than it really does."], "caution": "Some of these results are doubtful; see the notes after them.", "structure": {"cell": {"a": 8.086, "b": 8.327, "c": 8.793, "alpha": 93.5, "beta": 115.04, "gamma": 118.45}, "sites": [["Co", "1a", 0, 0, 0], ["Co", "1a", 0.0279, 0.5132, 0.5291], ["Co", "1a", 0.4261, 0.7069, 0.1353], ["S", "1a", 0.1956, 0.2997, 0.8107], ["S", "1a", 0.2231, 0.3987, 0.3166], ["S", "1a", 0.5078, 0.8801, 0.8409], ["S", "1a", 0.5097, 0.1258, 0.309], ["S", "1a", 0.9335, 0.8099, 0.3279], ["S", "1a", 0.9432, 0.6147, 0.8356], ["O", "1a", 0.0278, 0.6986, 0.3895], ["O", "1a", 0.0297, 0.9873, 0.471], ["O", "1a", 0.0351, 0.3179, 0.6613], ["O", "1a", 0.0668, 0.3862, 0.371], ["O", "1a", 0.0817, 0.2361, 0.145], ["O", "1a", 0.0843, 0.1084, 0.8245], ["O", "1a", 0.1657, 0.7066, 0.9912], ["O", "1a", 0.3091, 0.5835, 0.2763], ["O", "1a", 0.3108, 0.4478, 0.9809], ["O", "1a", 0.3215, 0.0837, 0.1422], ["O", "1a", 0.3511, 0.3248, 0.751], ["O", "1a", 0.3521, 0.689, 0.6982], ["O", "1a", 0.3955, 0.3888, 0.4488], ["O", "1a", 0.4247, 0.9992, 0.8299], ["O", "1a", 0.4628, 0.0982, 0.4552], ["O", "1a", 0.563, 0.8388, 0.0173], ["O", "1a", 0.5681, 0.9817, 0.299], ["O", "1a", 0.6959, 0.3197, 0.3541], ["O", "1a", 0.704, 0.7073, 0.2923], ["O", "1a", 0.7169, 0.9709, 0.8431], ["O", "1a", 0.7887, 0.4255, 0.8209], ["O", "1a", 0.8767, 0.7531, 0.8482], ["O", "1a", 0.9491, 0.8512, 0.1752], ["O", "1a", 0.9617, 0.6184, 0.6715]], "relaxed_in": "r²SCAN+U (U = 2.3 eV on Co)", "starting_structure": "a calculated one from the Alexandria database"}, "values": {"sites": {"Co1": {"Vzz_1e21_V_per_m2": 14.8, "asymmetry": 0.21, "Vzz_axis": "towards a neighbouring O", "isotope": "59Co", "quadrupole_coupling_size_MHz": 150, "highest_NQR_line_MHz": 32.0}, "Co2": {"Vzz_1e21_V_per_m2": 13.9, "asymmetry": 0.26, "Vzz_axis": "towards a neighbouring O", "isotope": "59Co", "quadrupole_coupling_size_MHz": 142, "highest_NQR_line_MHz": 30.1}, "Co3": {"Vzz_1e21_V_per_m2": 12.6, "asymmetry": 0.24, "Vzz_axis": "towards a neighbouring O", "isotope": "59Co", "quadrupole_coupling_size_MHz": 128, "highest_NQR_line_MHz": 27.2}, "S1": {"Vzz_1e21_V_per_m2": -1.73, "asymmetry": 0.87, "isotope": "33S", "quadrupole_coupling_size_MHz": 2.9, "highest_NQR_line_MHz": 1.62}, "S2": {"Vzz_1e21_V_per_m2": -3.93, "asymmetry": 0.18, "isotope": "33S", "quadrupole_coupling_size_MHz": 6.59, "highest_NQR_line_MHz": 3.32}, "S3": {"Vzz_1e21_V_per_m2": -4.61, "asymmetry": 0.97, "isotope": "33S", "quadrupole_coupling_size_MHz": 7.73, "highest_NQR_line_MHz": 4.43}, "S4": {"Vzz_1e21_V_per_m2": 1.65, "asymmetry": 0.58, "isotope": "33S", "quadrupole_coupling_size_MHz": 2.77, "highest_NQR_line_MHz": 1.46}, "S5": {"Vzz_1e21_V_per_m2": 1.95, "asymmetry": 0.5, "isotope": "33S", "quadrupole_coupling_size_MHz": 3.27, "highest_NQR_line_MHz": 1.7}, "S6": {"Vzz_1e21_V_per_m2": -4.8, "asymmetry": 0.23, "isotope": "33S", "quadrupole_coupling_size_MHz": 8.06, "highest_NQR_line_MHz": 4.07}, "O1": {"Vzz_1e21_V_per_m2": 13.7, "asymmetry": 0.18, "isotope": "17O", "quadrupole_coupling_size_MHz": 8.51, "highest_NQR_line_MHz": 2.54}, "O2": {"Vzz_1e21_V_per_m2": -17.0, "asymmetry": 0.3, "isotope": "17O", "quadrupole_coupling_size_MHz": 10.5, "highest_NQR_line_MHz": 3.1}, "O3": {"Vzz_1e21_V_per_m2": -11.6, "asymmetry": 0.89, "isotope": "17O", "quadrupole_coupling_size_MHz": 7.2, "highest_NQR_line_MHz": 1.94}, "O4": {"Vzz_1e21_V_per_m2": 14.1, "asymmetry": 0.08, "isotope": "17O", "quadrupole_coupling_size_MHz": 8.7, "highest_NQR_line_MHz": 2.61}, "O5": {"Vzz_1e21_V_per_m2": 14.4, "asymmetry": 0.09, "isotope": "17O", "quadrupole_coupling_size_MHz": 8.93, "highest_NQR_line_MHz": 2.68}, "O6": {"Vzz_1e21_V_per_m2": 13.1, "asymmetry": 0.14, "isotope": "17O", "quadrupole_coupling_size_MHz": 8.14, "highest_NQR_line_MHz": 2.43}, "O7": {"Vzz_1e21_V_per_m2": 14.2, "asymmetry": 0.06, "isotope": "17O", "quadrupole_coupling_size_MHz": 8.77, "highest_NQR_line_MHz": 2.63}, "O8": {"Vzz_1e21_V_per_m2": 13.9, "asymmetry": 0.17, "isotope": "17O", "quadrupole_coupling_size_MHz": 8.63, "highest_NQR_line_MHz": 2.57}, "O9": {"Vzz_1e21_V_per_m2": 13.8, "asymmetry": 0.23, "isotope": "17O", "quadrupole_coupling_size_MHz": 8.53, "highest_NQR_line_MHz": 2.53}, "O10": {"Vzz_1e21_V_per_m2": 14.1, "asymmetry": 0.27, "isotope": "17O", "quadrupole_coupling_size_MHz": 8.73, "highest_NQR_line_MHz": 2.58}, "O11": {"Vzz_1e21_V_per_m2": -17.3, "asymmetry": 0.31, "isotope": "17O", "quadrupole_coupling_size_MHz": 10.7, "highest_NQR_line_MHz": 3.16}, "O12": {"Vzz_1e21_V_per_m2": 13.6, "asymmetry": 0.13, "isotope": "17O", "quadrupole_coupling_size_MHz": 8.43, "highest_NQR_line_MHz": 2.52}, "O13": {"Vzz_1e21_V_per_m2": 10.9, "asymmetry": 0.04, "isotope": "17O", "quadrupole_coupling_size_MHz": 6.77, "highest_NQR_line_MHz": 2.03}, "O14": {"Vzz_1e21_V_per_m2": 10.9, "asymmetry": 0.24, "isotope": "17O", "quadrupole_coupling_size_MHz": 6.76, "highest_NQR_line_MHz": 2.0}, "O15": {"Vzz_1e21_V_per_m2": -16.2, "asymmetry": 0.18, "isotope": "17O", "quadrupole_coupling_size_MHz": 10.0, "highest_NQR_line_MHz": 2.99}, "O16": {"Vzz_1e21_V_per_m2": 12.8, "asymmetry": 0.14, "isotope": "17O", "quadrupole_coupling_size_MHz": 7.94, "highest_NQR_line_MHz": 2.37}, "O17": {"Vzz_1e21_V_per_m2": -11.3, "asymmetry": 0.92, "isotope": "17O", "quadrupole_coupling_size_MHz": 6.97, "highest_NQR_line_MHz": 1.87}, "O18": {"Vzz_1e21_V_per_m2": 13.5, "asymmetry": 0.19, "isotope": "17O", "quadrupole_coupling_size_MHz": 8.37, "highest_NQR_line_MHz": 2.49}, "O19": {"Vzz_1e21_V_per_m2": -11.8, "asymmetry": 0.74, "isotope": "17O", "quadrupole_coupling_size_MHz": 7.3, "highest_NQR_line_MHz": 2.02}, "O20": {"Vzz_1e21_V_per_m2": 13.4, "asymmetry": 0.26, "isotope": "17O", "quadrupole_coupling_size_MHz": 8.31, "highest_NQR_line_MHz": 2.46}, "O21": {"Vzz_1e21_V_per_m2": 11.0, "asymmetry": 0.12, "isotope": "17O", "quadrupole_coupling_size_MHz": 6.8, "highest_NQR_line_MHz": 2.03}, "O22": {"Vzz_1e21_V_per_m2": 13.7, "asymmetry": 0.14, "isotope": "17O", "quadrupole_coupling_size_MHz": 8.5, "highest_NQR_line_MHz": 2.54}, "O23": {"Vzz_1e21_V_per_m2": 14.0, "asymmetry": 0.27, "isotope": "17O", "quadrupole_coupling_size_MHz": 8.67, "highest_NQR_line_MHz": 2.57}, "O24": {"Vzz_1e21_V_per_m2": 13.6, "asymmetry": 0.28, "isotope": "17O", "quadrupole_coupling_size_MHz": 8.41, "highest_NQR_line_MHz": 2.49}}}, "ground_state": {"method": "r²SCAN+U", "program": "dft", "energy_above_hull_meV_per_atom": 139, "magnetic_order": "ferrimagnetic", "kind_of_order_is_decided_in_this_method": false}, "notes_on_the_results": {"notes": ["By Löwdin's projections, Co1's d orbitals hold 6.81 electrons, and dxy + dx²−y² − (dxz + dyz)/2 − dz² is +0.66, with z along the axis of Vzz; Co2's d orbitals hold 6.83 electrons, and dxy + dx²−y² − (dxz + dyz)/2 − dz² is +0.65, with z along the axis of Vzz; Co3's d orbitals hold 6.85 electrons, and dxy + dx²−y² − (dxz + dyz)/2 − dz² is +0.62, with z along the axis of Vzz. These counts move charge from anions to cations, so they compare only between sites with like neighbours, and to about 0.03 electron. A positive imbalance makes Vzz more positive, but uneven p orbitals, which aren't counted, often outweigh it.", "Where the asymmetry is near 1, Vzz's sign and axis say little.", "The remaining notes are on the crystal's structure and ground state.", "The crystal's relaxation began in space group R3 with 33 atoms in the primitive cell, and didn't keep that symmetry.", "The electrons with a U may settle in several states, and this is the lowest that a search found in this cell."]}, "run_times": {"this_property": ["r²SCAN+U single point with electric field gradients (33 atoms, 100 k-points, spin-polarised): 3.1 min on 16 vCPUs (AMD EPYC).", "r²SCAN+U single point (33 atoms, 100 k-points, spin-polarised): 4.5 min on 16 vCPUs (AMD EPYC).", "Together these used 2.0 vCPU-hours."]}}